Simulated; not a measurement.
{"formula": "MgNiRh2B", "space_group": "P4/mmm", "property": "electric field gradients and quadrupole couplings", "method": {"name": "r²SCAN", "program": "our DFT code", "known_error": "In our tests on 74 crystals, none a known magnet or with a U, 83 quadrupole couplings lay typically 10% from the measured ones, but small ones can be far off, and in four salts with nearly degenerate d orbitals Fe's Mössbauer splittings were mostly 1.6 to 3 times too large."}, "notes": ["The gradients are for atoms at rest. Vzz is the tensor's principal value of largest size. A coupling is the size of eQVzz/h, for the isotope's tabulated quadrupole moment Q (Stone, IAEA, INDC(NDS)-0833, 2021).", "The gradient at Ni is less sure than the known error says. In our repeats of gradients over 0.3 × 10²¹ V/m² that passed our other checks, our DFT code's and VASP's sizes differed by over a quarter at 17 of 48 sites of Ni and 12 of 44 of Ir, against 4% of all others.", "The gradients are those of the magnetic state, whose order, uneven filling of the orbitals or slight distortion can give a site a gradient or an asymmetry that the structure's symmetry forbids. Where it makes a site's atoms differ, the largest is given. An NQR line leaves out the hyperfine field of that order, which would split it.", "The remaining notes are on the crystal's structure and ground state.", "r²SCAN can give a metal moments that are too large, or that the real one lacks, and can choose the wrong order."], "caution": "Some of these results are doubtful; see the notes after them.", "structure": {"cell": {"a": 4.073, "c": 3.836}, "sites": [["Mg", "1a", 0, 0, 0], ["Ni", "1c", 0.5, 0.5, 0], ["Rh", "2e", 0, 0.5, 0.5], ["B", "1d", 0.5, 0.5, 0.5]], "relaxed_in": "r²SCAN", "starting_structure": "a calculated one from the Alexandria database"}, "values": {"sites": {"Mg": {"Vzz_1e21_V_per_m2": -0.61, "asymmetry": 0.0, "isotope": "25Mg", "quadrupole_coupling_size_MHz": 2.96, "highest_NQR_line_MHz": 0.887}, "Ni": {"Vzz_1e21_V_per_m2": 0.18, "asymmetry": 0.0, "isotope": "61Ni", "quadrupole_coupling_size_MHz": 0.708, "highest_NQR_line_MHz": 0.354}, "Rh": {"Vzz_1e21_V_per_m2": 5.64, "asymmetry": 0.78}, "B": {"Vzz_1e21_V_per_m2": 0.16, "asymmetry": 0.0, "Vzz_axis": "along c (towards a neighbouring Ni)", "isotope": "11B", "quadrupole_coupling_size_MHz": 0.159, "highest_NQR_line_MHz": 0.08}}}, "ground_state": {"method": "r²SCAN", "program": "our DFT code", "energy_above_hull_meV_per_atom": 77, "magnetic_order": "ferromagnetic"}, "notes_on_the_results": {"notes": ["By Löwdin's projections, B's p orbital along the axis of Vzz holds 0.92 electrons, and the two across it 0.93 each on average. These counts move charge from anions to cations, so they compare only between sites with like neighbours, and to about 0.03 electron. In our tests an imbalance of under 0.2 electron followed the gradient poorly.", "At Mg, Ni and Rh, a coarser mesh of k-points may change the gradient by up to a quarter, or by 0.04 × 10²¹ V/m² where it is small."]}, "run_times": {"this_property": ["Our DFT code, r²SCAN single point with electric field gradients (5 atoms, 5,880 k-points, spin-polarised): 34 s on 16 vCPUs (AMD EPYC).", "Our DFT code, r²SCAN single point with electric field gradients (5 atoms, 2,816 k-points, spin-polarised): 57 s on 4 vCPUs (AMD EPYC).", "Our DFT code, r²SCAN single point (5 atoms, 1,458 k-points, spin-polarised): 34 s on 4 vCPUs (AMD EPYC).", "Together these used 15 vCPU-minutes."]}}